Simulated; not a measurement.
{"formula": "CsCu2Sc3Te6", "space_group": "C2/m", "property": "Seebeck coefficient against doping and temperature", "of": {"carriers": "electrons"}, "method": {"name": "Boltzmann equation at a constant relaxation time, on HSE06's bands with spin–orbit coupling, as our own script fitted them to its levels and r²SCAN's", "program": "The DFT code and BoltzTraP2 26.3.1", "known_error": "In our tests on five undoped semimetals at 300 K, it had the wrong sign in two, and missed the measured coefficients by 8 to 79 μV/K, while it gave another, Fe₂VAl, a false gap of about 1 eV. In later tests with the DFT code on ScAs and WSi₂, whose bands overlap by over 1 eV, it had the right signs, and missed their small coefficients by up to 7 μV/K. In our tests on 16 doped crystals with gaps under 1 eV in r²SCAN, it missed 66 measured coefficients by 20 μV/K in the median, and nine in ten by under 70."}, "notes": ["BoltzTraP2 interpolated the bands from 464 k-points that symmetry leaves distinct, and misses further points near the edges by about 2 meV.", "The undoped values hang on the gap, and the coefficient above all on the assumption that electrons and holes have the same relaxation time. At 300 K they hold only for a perfect crystal, since a real one's defects can outnumber so few carriers.", "Each mass is that of one parabolic band with as many electrons and the same conductivity or Seebeck coefficient. Those are of the electrons alone, and count the undoped crystal's own among them.", "The values without an axis are for grains of all orientations side by side. In so low a symmetry the axes are the conductivity's principal ones, which are found anew at each doping and temperature.", "While one sign of carrier conducts, the coefficient depends on how the relaxation time changes with energy, and not on its length. The second set of values has scattering in proportion to the density of states, which in doped crystals missed measurements by more, nearly always falling short, and sometimes had the wrong sign.", "Doping only moves the Fermi level in the static crystal's bands, which is crude at 10²¹ per cm³. Phonon drag and polarons are left out, and whether the crystal can be so doped or so heated isn't calculated.", "The remaining notes are on the crystal's structure and ground state.", "r²SCAN+rVV10 puts Cu's and Ag's filled d levels too high, so such a compound's gap is typically 0.6 to 1.1 eV too narrow, and can close.", "With spin–orbit coupling a gap in r²SCAN+rVV10 is usually too narrow, so it needn't be nearer the real one than the gap without."], "caution": "Some of these results are doubtful; see the notes after them.", "structure": {"cell": {"a": 17.808, "b": 4.14, "c": 10.281, "beta": 113.4}, "sites": [["Cs", "2a", 0, 0, 0], ["Cu", "4i", 0.2744, 0, 0.0835], ["Sc", "2c", 0, 0, 0.5], ["Sc", "4i", 0.2883, 0, 0.3651], ["Te", "4i", 0.1401, 0, 0.4225], ["Te", "4i", 0.2981, 0, 0.8517], ["Te", "4i", 0.4267, 0, 0.2848]], "relaxed_in": "r²SCAN+rVV10", "starting_structure": "a calculated one from the Materials Project"}, "values": {"net_doping_per_cm3": [1e+18, 1e+19, 1e+20, 1e+21], "seebeck_coefficient_microvolt_per_K": {"300 K": [-523, -327, -153, -43], "600 K": [-349, -425, -240, -78], "900 K": [24, -285, -284, -110]}, "seebeck_coefficient_with_scattering_by_density_of_states_microvolt_per_K": {"300 K": [-461, -266, -92, -26], "600 K": [209, -328, -174, -50], "900 K": [262, 130, -208, -76]}, "seebeck_coefficient_by_axis_microvolt_per_K": {"best conducting": {"300 K": [-523, -327, -152, -35], "600 K": [-489, -424, -235, -61], "900 K": [148, -377, -275, -94]}, "second": {"300 K": [-526, -330, -158, -59], "600 K": [-174, -435, -256, -105], "900 K": [-174, -187, -306, -134]}, "third": {"300 K": [-516, -320, -144, -32], "600 K": [-315, -406, -220, -61], "900 K": [80, -220, -260, -88]}}, "conductivity_over_relaxation_time_1e18_per_ohm_m_s": {"300 K": [0.051, 0.51, 4.8, 38], "600 K": [0.066, 0.45, 4.3, 35], "900 K": [0.45, 0.56, 3.9, 32]}, "conductivity_over_relaxation_time_by_axis_1e18_per_ohm_m_s": {"best conducting": {"300 K": [0.091, 0.9, 8.5, 66], "600 K": [0.1, 0.78, 7.5, 57], "900 K": [0.71, 0.84, 6.5, 50]}, "second": {"300 K": [0.045, 0.44, 4.2, 39], "600 K": [0.076, 0.42, 4.1, 40], "900 K": [0.49, 0.67, 4.0, 39]}, "third": {"300 K": [0.018, 0.18, 1.7, 9.6], "600 K": [0.022, 0.15, 1.4, 8.8], "900 K": [0.16, 0.18, 1.1, 7.9]}}, "undoped_seebeck_coefficient_microvolt_per_K": {"300 K": 265, "600 K": 120, "900 K": 68}, "undoped_seebeck_coefficient_with_scattering_by_density_of_states_microvolt_per_K": {"300 K": 745, "600 K": 391, "900 K": 264}, "undoped_seebeck_coefficient_by_axis_microvolt_per_K": {"best conducting": {"300 K": 557, "600 K": 286, "900 K": 180}, "second": {"300 K": -151, "600 K": -138, "900 K": -126}, "third": {"300 K": 215, "600 K": 126, "900 K": 115}}, "undoped_conductivity_over_relaxation_time_1e18_per_ohm_m_s": {"300 K": 0.00021, "600 K": 0.058, "900 K": 0.47}, "undoped_conductivity_over_relaxation_time_by_axis_1e18_per_ohm_m_s": {"best conducting": {"300 K": 0.00034, "600 K": 0.094, "900 K": 0.76}, "second": {"300 K": 0.00023, "600 K": 0.061, "900 K": 0.48}, "third": {"300 K": 7.4e-05, "600 K": 0.02, "900 K": 0.16}}, "undoped_carriers_of_each_sign_per_cm3": {"300 K": 1300000000000000.0, "600 K": 4.2e+17, "900 K": 4e+18}, "fermi_level_above_the_conduction_band_bottom_eV": {"300 K": [-0.09, -0.03, 0.05, 0.22], "600 K": [-0.24, -0.13, 0.0, 0.21], "900 K": [-0.31, -0.24, -0.06, 0.19]}, "conductivity_mass_in_electron_masses": {"300 K": [0.55, 0.55, 0.59, 0.74], "600 K": [0.63, 0.63, 0.65, 0.8], "900 K": [0.71, 0.71, 0.73, 0.87]}, "seebeck_mass_in_electron_masses": {"300 K": [1.3, 1.3, 1.3, 1.4], "600 K": [1.4, 1.4, 1.4, 1.3], "900 K": [1.4, 1.4, 1.4, 1.3]}, "highest_power_factor_over_relaxation_time_1e10_W_per_m_K2_s": {"300 K": 12, "600 K": 31, "900 K": 45}, "doping_at_that_power_factor_per_cm3": {"300 K": 3e+20, "600 K": 3e+20, "900 K": 5e+20}, "seebeck_coefficient_at_that_power_factor_microvolt_per_K": {"300 K": -93, "600 K": -150, "900 K": -165}, "with_a_coefficient_of_at_least_100_microvolt_per_K": {"highest_power_factor_over_relaxation_time_1e10_W_per_m_K2_s": {"300 K": 12}, "doping_at_that_power_factor_per_cm3": {"300 K": 3e+20}, "seebeck_coefficient_at_that_power_factor_microvolt_per_K": {"300 K": -101}}, "gap_of_these_bands_eV": 0.47}, "ground_state": {"method": "r²SCAN+rVV10", "program": "dft", "energy_above_hull_meV_per_atom": 0, "magnetic_order": "none"}, "notes_on_the_results": {"notes": ["The bands are r²SCAN's, corrected by a fit to HSE06's own levels at 36 k-points. Near the edges the fit misses a point that is left out of it by about 4 meV, on average.", "The bands have a gap of 0.47 eV, against a gap of 0.08 eV in r²SCAN with spin–orbit coupling. HSE06 was made self-consistent on a thin k-mesh, which can widen a narrow gap by about 0.05 eV.", "Within 0.3 eV of their bottom, the conduction bands have minima at the zone-boundary point k = (0.5, 0.5, 0) (2 valleys) and at the zone-boundary point k = (1, 0, 0) (one valley, 0.08 eV higher). Here k is in the reciprocal axes of the conventional cell. Valleys with a barrier of under 15 meV between them count as one.", "The undoped crystal's own electrons and holes change the coefficient by 10 μV/K or more up to 10¹⁸ per cm³ at 600 K and up to 10¹⁹ at 900 K, and the second set's often at heavier doping and lower temperature too. Those values, of which some even have their sign reversed, hang on the gap, and on giving electrons and holes the same relaxation time.", "The highest power factor is sought among the dopings of 10¹⁷ to 10²¹ per cm³ that give the coefficient the carriers' own sign, and leave the Fermi level within 0.5 eV of the gap. At 300 K its coefficient is under 100 μV/K in size, so the carriers' own conduction of heat would leave a poor thermoelectric."]}, "run_times": {"this_property": ["r²SCAN single point, 2 runs (12 atoms): 13 s (36 k-points) and 25 s (108 k-points) on 4 vCPUs (AMD EPYC).", "r²SCAN single point with band energies, 2 runs (12 atoms, 81 k-points): 14 s (bands at 35 k-points) and 15 s (bands at 131 k-points) on 16 vCPUs (AMD EPYC).", "r²SCAN+SOC single point with band energies, 12 runs (12 atoms, 60 k-points): from 11 s (bands at 14 k-points) to 69 s (bands at 66 k-points) on 16 vCPUs, summing to 7.2 min.", "Gaussian-process model of a hybrid's correction to the bands, 3 runs: 1 s each on 4 vCPUs (Intel Xeon), summing to 3 s.", "HSE06+SOC single point with band energies, 4 runs (12 atoms, 15 k-points, light settings): from 97 s (bands at 6 k-points) to 3.9 min (bands at 9 k-points) on 32 vCPUs (Intel Xeon), summing to 11 min.", "BoltzTraP2, band interpolation and Boltzmann transport (12 atoms, 9 bands, 464 irreducible k-points): 12 s on 4 vCPUs (Intel Xeon).", "BoltzTraP2, band interpolation and search for valleys (12 atoms, 9 bands, 464 irreducible k-points): 10 s on 4 vCPUs (Intel Xeon).", "Together these used 8.0 vCPU-hours."]}}